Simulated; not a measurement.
{"formula": "Sc4PdGe3", "space_group": "Pmm2", "property": "electric field gradients and quadrupole couplings", "method": {"name": "r²SCAN", "program": "our DFT code", "known_error": "In our tests on 74 crystals, 83 quadrupole couplings of various elements lay typically 10% from the measured ones, and within 25% four times in five, though small ones can be far off."}, "notes": ["The gradients are for atoms at rest. Vzz is the tensor's principal value of largest size. A coupling is the size of eQVzz/h, for the isotope's tabulated quadrupole moment Q (Stone, IAEA, INDC(NDS)-0833, 2021). A site's number counts its element's sites in the structure's order.", "The gradient at Pd is what is left of large parts that cancel. In our repeats of gradients over 0.3 × 10²¹ V/m² that passed our other checks, our DFT code's and VASP's sizes differed by over a quarter at 3 of 36 sites of Pd and 12 of 55 of Pt."], "caution": "Some of these results are doubtful; see the notes after them.", "structure": {"cell": {"a": 3.898, "b": 3.868, "c": 10.189}, "sites": [["Sc", "1a", 0, 0, 0], ["Sc", "1b", 0, 0.5, 0.2778], ["Sc", "1c", 0.5, 0, 0.5029], ["Sc", "1d", 0.5, 0.5, 0.7772], ["Pd", "1a", 0, 0, 0.7263], ["Ge", "1b", 0, 0.5, 0.5506], ["Ge", "1c", 0.5, 0, 0.2292], ["Ge", "1d", 0.5, 0.5, 0.0546]], "relaxed_in": "r²SCAN", "starting_structure": "a guess, made by putting other elements into a known structure and scaling its cell"}, "values": {"sites": {"Sc1": {"Vzz_1e21_V_per_m2": -1.14, "asymmetry": 0.44, "Vzz_axis": "along c (towards a neighbouring Pd)", "isotope": "45Sc", "quadrupole_coupling_size_MHz": 6.09, "highest_NQR_line_MHz": 1.28}, "Sc2": {"Vzz_1e21_V_per_m2": 0.6, "asymmetry": 0.65, "Vzz_axis": "along b", "isotope": "45Sc", "quadrupole_coupling_size_MHz": 3.21, "highest_NQR_line_MHz": 0.658}, "Sc3": {"Vzz_1e21_V_per_m2": 1.39, "asymmetry": 0.33, "Vzz_axis": "along c (towards a neighbouring Ge)", "isotope": "45Sc", "quadrupole_coupling_size_MHz": 7.4, "highest_NQR_line_MHz": 1.57}, "Sc4": {"Vzz_1e21_V_per_m2": -1.46, "asymmetry": 0.8, "Vzz_axis": "along b", "isotope": "45Sc", "quadrupole_coupling_size_MHz": 7.77, "highest_NQR_line_MHz": 1.55}, "Pd": {"Vzz_1e21_V_per_m2": 8.26, "asymmetry": 0.66, "isotope": "105Pd", "quadrupole_coupling_size_MHz": 132, "highest_NQR_line_MHz": 36.9}, "Ge1": {"Vzz_1e21_V_per_m2": -2.98, "asymmetry": 0.25, "isotope": "73Ge", "quadrupole_coupling_size_MHz": 14.1, "highest_NQR_line_MHz": 2.34}, "Ge2": {"Vzz_1e21_V_per_m2": -9.14, "asymmetry": 0.22, "isotope": "73Ge", "quadrupole_coupling_size_MHz": 43.3, "highest_NQR_line_MHz": 7.19}, "Ge3": {"Vzz_1e21_V_per_m2": -9.01, "asymmetry": 0.03, "isotope": "73Ge", "quadrupole_coupling_size_MHz": 42.7, "highest_NQR_line_MHz": 7.12}}}, "ground_state": {"method": "r²SCAN", "program": "our DFT code", "energy_above_hull_meV_per_atom": 71, "magnetic_order": "none"}, "notes_on_the_results": {"notes": ["At Pd, Ge1, Ge2 and Ge3, a coarser mesh of k-points may change the gradient by up to a quarter, or by 0.04 × 10²¹ V/m² where it is small."]}, "run_times": {"this_property": ["Our DFT code, r²SCAN single point with electric field gradients, 2 runs (8 atoms): 19 s (1,152 k-points) and 26 s (2,560 k-points) on 16 vCPUs (AMD EPYC)."]}}